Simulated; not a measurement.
{"formula": "PdC8O2N2H10I2", "space_group": "P-1", "property": "spin–orbit splittings at the band edges", "method": {"name": "r²SCAN with spin–orbit coupling", "program": "dft", "known_error": "In our tests on 11 semiconductors with no atom heavier than tellurium, r²SCAN's split-off energies were typically 5% under the measured ones (in Carrier and Wei, arXiv:cond-mat/0403409), while its gaps are usually too narrow, and its spin splittings have had only one test against measurement (Sakano et al., arXiv:1205.3005)."}, "notes": ["The bands, and so the gap, were made self-consistent with spin–orbit coupling, with no atom moved.", "The crystal has an inversion, which with time reversal keeps every level twofold, so no band's spins are split.", "Coordinates of k are in the reciprocal axes of the conventional cell.", "The remaining notes are on the crystal's structure and ground state.", "In a crystal of molecules, the gap in r²SCAN+rVV10 was typically 35 to 45% narrower than by G₀W₀ in our tests.", "With spin–orbit coupling a gap in r²SCAN+rVV10 is usually too narrow, so it needn't be nearer the real one than the gap without."], "structure": {"cell": {"a": 5.995, "b": 7.329, "c": 7.968, "alpha": 70.52, "beta": 75.99, "gamma": 78.93}, "sites": [["N", "2i", 0.4091, 0.805, 0.7839], ["H", "2i", 0.2386, 0.7906, 0.4319], ["H", "2i", 0.3372, 0.094, 0.1398], ["H", "2i", 0.3142, 0.3505, 0.0918], ["H", "2i", 0.3572, 0.3131, 0.4196], ["H", "2i", 0.4626, 0.7699, 0.0413], ["Pd", "1a", 0, 0, 0], ["C", "2i", 0.189, 0.8853, 0.8054], ["C", "2i", 0.2822, 0.8046, 0.5501], ["C", "2i", 0.4353, 0.2187, 0.094], ["C", "2i", 0.4718, 0.7541, 0.6242], ["O", "2i", 0.1084, 0.8855, 0.6619], ["I", "2i", 0.0357, 0.349, 0.7678]], "relaxed_in": "r²SCAN+rVV10", "starting_structure": "a measured one from the Crystallography Open Database"}, "values": {"r²SCAN_gap_without_the_coupling_eV": 2.57, "r²SCAN_gap_with_the_coupling_eV": 2.46, "valence_top_at": "zone-boundary point k = (0.5, 0.5, 0)", "conduction_bottom_at": "near k = (−0.33, 0.08, 0.08)", "valence_spin_splitting_meV": 0, "valence_spin_splitting_coefficient_α_eV_Å": 0, "conduction_spin_splitting_meV": 0, "conduction_spin_splitting_coefficient_α_eV_Å": 0}, "ground_state": {"method": "r²SCAN+rVV10", "program": "dft", "energy_above_hull_meV_per_atom": 296, "magnetic_order": "none"}, "notes_on_the_results": {"notes": ["Without the coupling, neither edge is a threefold level that lies clear of the other bands, so no split-off energy is given.", "The remaining notes are on the crystal's structure and ground state.", "Its volume ends 7% smaller than in the measured structure from which it began. The calculation leaves out thermal and zero-point expansion."]}, "run_times": {"this_property": ["r²SCAN single point (25 atoms, 36 k-points): 18 s on 4 vCPUs (Intel Xeon).", "r²SCAN single point (25 atoms, 140 k-points): 10 s on 16 vCPUs (AMD EPYC).", "r²SCAN single point with band energies, 3 runs (25 atoms, 36 k-points): from 6 s (bands at 15 k-points) to 11 s (bands at 67 k-points) on 16 vCPUs (AMD EPYC), summing to 28 s.", "r²SCAN+SOC single point with band energies (25 atoms, 36 k-points, with a search for the band edges over many further k-points): 19 s on 16 vCPUs (AMD EPYC).", "Together these used 16 vCPU-minutes."]}}